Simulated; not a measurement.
{"formula": "Sr6ScRu2O12", "space_group": "C2/m", "property": "lattice thermal conductivity", "of": {"temperature_K": 300}, "method": {"name": "the phonons' Boltzmann equation by relaxation times, with three-phonon and isotope scattering but none by electrons or spins, and wave-like tunnelling between branches, on forces from r²SCAN", "program": "The DFT code and phono3py 4.13, with our own scripts for the force constants", "known_error": "In our tests near 300 K, some in PBEsol, crystals that were too anharmonic for this method or had imaginary modes came out at 0.3 to 4 times the measured value."}, "notes": ["The crystal is taken as perfectly ordered, and any mixing of its elements on one kind of site, as in a solid solution, would usually lower the conductivity, and greatly if their masses differ widely.", "An element's sites are numbered in the order in which the structure lists them.", "The supercells' electrons are smeared by 0.2 eV, which weakens any anomaly that comes from the Fermi surface.", "Wavevectors q are in the reciprocal axes of the conventional cell.", "The remaining notes are on the crystal's structure and ground state.", "Without a U, r²SCAN can turn an insulating oxide or halide with moments into a metal.", "r²SCAN can give a metal moments that are too large, or that the real one lacks, and can choose the wrong order."], "caution": "Some of these results are doubtful; see the notes after them.", "values": {"conductivity_W_per_m_K": null}, "structure": {"cell": {"a": 16.791, "b": 5.599, "c": 6.883, "beta": 113.98}, "sites": [["Sr", "4i", 0.118, 0, 0.7122], ["Sr", "4i", 0.2124, 0, 0.2888], ["Sr", "4i", 0.4508, 0, 0.7108], ["Sc", "2a", 0, 0, 0], ["Ru", "4i", 0.3328, 0, 0.0015], ["O", "4e", 0.25, 0.25, 0], ["O", "4i", 0.0587, 0, 0.3334], ["O", "4i", 0.2805, 0, 0.6835], ["O", "4i", 0.3839, 0, 0.3171], ["O", "8j", 0.0855, 0.2583, -0.0025]], "relaxed_in": "r²SCAN", "starting_structure": "a guess, made by putting other elements into another crystal's structure, and relaxing or resizing it with learned potentials"}, "ground_state": {"method": "r²SCAN", "program": "dft", "energy_above_hull_meV_per_atom": 0, "magnetic_order": "ferromagnetic", "kind_of_order_is_decided_in_this_method": false}, "notes_on_the_results": {"notes": ["The conductivity isn't settled, since the fitted force constants give imaginary phonons, among them one of 22i cm⁻¹ at the zone-boundary point q = (1, 0, 0) (in the Brillouin zone of C2/m), with 72% of its kinetic energy on O (25% on O2 and 13% on O4) and 28% on Sr (19% on Sr3), so the crystal may be unstable at 0 K in this method, though the error from the fit or the k-points can be as large in a soft mode.", "With the imaginary modes simply left out, phono3py gives 2.6 W/(m K) at 300 K, as a mean over directions, with principal values from 2.4 to 2.7. That is by relaxation times and tunnelling, and without four-phonon scattering. It may be far off, and counts as no value. In our test in DFT, five real crystals with modes of up to 110i cm⁻¹ came out at 0.3 to 1.9 times their measured conductivities.", "The forces are those of the ferromagnetic state that was calculated, at 0 K. Heat that the spins carry is left out, and so is their scattering of phonons. That scattering would lower the lattice's part, above all where the spins are disordered. In r²SCAN the crystal has no gap, or one of under 0.1 eV. Heat that electrons carry, which is most of a good metal's, is left out, and so is their scattering of phonons. In our test, InAs, InSb and black phosphorus, whose calculated gaps are under 0.1 eV, came within 13% of their measured conductivities. Cu, TiC and θ-TaN came within 15% of the lattice's part in published calculations that have that scattering, but W was 4 times as high. Al was about 2 to 3.5 times as high as published even without it. TiN, HfN, TaC and NbC, which were checked for their high values, were 4 to 9 times as high as published lattice parts.", "Its harmonic spectrum, by frozen waves, leaves it unsettled whether any mode is imaginary. The lowest came out at 7i cm⁻¹ at the zone-boundary point q = (1, 0, 0).", "The remaining notes are on the crystal's structure and ground state.", "The magnetic order is undecided, since the lowest states are too close to rank with confidence.", "The ground state leaves out spin–orbit coupling, which is strong on Ru, and can change or remove the moments, and with them the order and any gap."]}, "run_times": {"this_property": ["Drawing of randomly displaced supercells: 2 s on 4 vCPUs (Intel Xeon).", "r²SCAN single point, 74 runs (spin-polarised): from 28 s (63 atoms, 18 k-points) to 5.7 min (105 atoms, 40 k-points) on 16 vCPUs (AMD EPYC), summing to 2.1 h.", "phono3py, harmonic phonons, after a fit of force constants to given forces (21 atoms, 294 q-points): 2.8 min on 16 vCPUs (AMD EPYC).", "phono3py, phonon Boltzmann transport by relaxation times with three-phonon scattering, after a fit of force constants to given forces (21 atoms, 294 q-points): 6.6 min on 16 vCPUs (AMD EPYC).", "Together these used 37 vCPU-hours."]}}